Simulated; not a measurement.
{"formula": "HgZn3Te4", "space_group": "Pmn2_1", "property": "point defect", "of": {"defect": "N on Te's site", "site": ["Te", "4b", 0.2388, 0.6594, 0.3604]}, "method": {"name": "HSE06 supercell at one k-point, with the atoms held where r²SCAN+rVV10 left them after a search in PBEsol, and corrected for its size", "program": "VASP 6.6.1, with our DFT code for the band gap and the permittivities, and pydefect 0.10.1 for the correction", "known_error": "Only two deep acceptors' levels were checked, which were 0.06 and 0.13 eV deeper than measured."}, "notes": ["Only the nearest neighbours are listed, so longer bonds may be left out.", "A shallow level's depth isn't the hybrid's own, since the model takes its mass and permittivity from the study in r²SCAN.", "The remaining notes are on the crystal's structure and ground state.", "Without spin–orbit coupling, a narrow gap in r²SCAN+rVV10 of a compound of Sb, Te, Hg or Tl can be too wide as well as too narrow.", "With spin–orbit coupling a gap in r²SCAN+rVV10 is usually too narrow, so it needn't be nearer the real one than the gap without."], "caution": "Some of these results are doubtful; see the notes after them.", "values": {"host_band_gap_eV": 1.64, "stable_charges": [0, -1], "transition_levels": [{"charges": "0/-1", "above_valence_band_eV": 0.05, "below_conduction_band_eV": 1.59, "kind": "shallow acceptor"}]}, "structure": {"cell": {"a": 8.719, "b": 7.549, "c": 7.193}, "sites": [["Hg", "2a", 0, 0.1658, 0], ["Zn", "2a", 0, 0.8273, 0.4953], ["Zn", "4b", 0.2496, 0.335, 0.4935], ["Te", "2a", 0, 0.1617, 0.3906], ["Te", "2a", 0, 0.8155, 0.8617], ["Te", "4b", 0.2388, 0.6594, 0.3604]], "relaxed_in": "r²SCAN+rVV10", "starting_structure": "a calculated one from the Alexandria database"}, "ground_state": {"method": "r²SCAN+rVV10", "program": "our DFT code", "energy_above_hull_meV_per_atom": 9, "magnetic_order": "none"}, "notes_on_the_results": {"notes": ["Charges from +1 to −1 were calculated, in a supercell of 48 atoms whose images lie 10.4 Å apart. There, at one mean-value k-point, away from Γ, VASP relaxed twelve defect structures with PBEsol, and then, with r²SCAN+rVV10, the best at each charge that the defect held. A relaxation stops, often at its first step in the second functional, once it is predicted to gain under 4 meV more in the first or 8 meV in the second, and that gain is counted. One that runs out of steps may have up to 50 meV left. The size correction (after Kumagai and Oba) uses a static permittivity of 11.6 to 12.3 by axis. Of three sites it is on the one that is lowest at a charge of −1, by 0.08 and 0.11 eV in PBEsol. Its other charges were started only there, and on another site its levels may differ.", "VASP then ran HSE06 on three of the defect's structures and on the perfect cell, with the atoms held. Those are the states that were stable in r²SCAN or might become so, and the hybrid hasn't tested any other charge. The valence-band top is the perfect cell's highest level, moved by r²SCAN's step from its k-point to the true top, and the gap of 1.6 eV is HSE06's by our DFT code. These values leave out spin–orbit coupling, which narrows the ground state's gap by 0.25 eV.", "As the Fermi level rises through the gap, the defect's charge goes from 0 to −1. (0/−1) is shallow: no deeper state of its hole was found, and a hydrogen-like model with a calculated band mass of 0.51 free-electron masses binds it by roughly 0.049 eV. No positive state was found to be stable in the gap (though the crossing (+1/−1) lies only 0.07 eV inside the valence band).", "Counting from the valence-band top, the study from r²SCAN+rVV10's energies, in the same gap, has (0/−1) shallow, about 0.049 eV from the valence-band top by a hydrogen-like model.", "At a charge of −1, it has 3 Zn at 1.97 Å and 1 Hg at 2.26 Å, where Te had 3 Zn at 2.63 Å and 1 Hg at 2.82 Å.", "In HSE06 some of the charge is in a band at a charge of 0, so that state is left out.", "These further numbers aren't settled. A state at a charge of 0 isn't counted, since some of the charge is in a band. If it is counted, then by HSE06's own states, at +1, 0 and −1, (0/−1) lies 0.01 eV inside the valence band. The energy of so spread a hole depends on the cell. At its one k-point, the perfect crystal's highest filled level lies 0.26 eV below the valence-band top, and the hole gains up to 0.09 eV by exchange with itself."]}, "run_times": {"this_property": ["Our DFT code, r²SCAN single point, 2 runs (16 atoms): 12 s (24 k-points) and 52 s (96 k-points) on 4 vCPUs.", "Our DFT code, r²SCAN single point with band energies (16 atoms, 24 k-points, bands at 54 k-points): 18 s on 16 vCPUs (AMD EPYC).", "Our DFT code, r²SCAN single point with band energies, 2 runs (16 atoms): 21 s (54 k-points, bands at 4 k-points) and 34 s (24 k-points, bands at 9 k-points) on 4 vCPUs.", "Our DFT code, HSE06 single point with band energies (16 atoms, 36 k-points, bands at 2 k-points): 2.8 min on 32 vCPUs (AMD EPYC).", "Our DFT code, r²SCAN DFPT Γ-point phonons, permittivity and Born charges with their ground state (16 atoms, 48 k-points, 180-point k-mesh for the density and further k-points of its own for the field's response): 13 min on 16 vCPUs (Intel Xeon).", "pydefect, finite-size charge corrections, 13 runs: 2 to 3 s each on 4 vCPUs (AMD EPYC), summing to 35 s.", "Its runs, timed or not, include those on the perfect crystal, and the semilocal search for the defect's structures."]}}